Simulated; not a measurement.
{"formula": "BaNiIrAs2", "space_group": "I-4m2", "property": "relaxed structure and formation energy", "method": {"name": "r²SCAN", "program": "dft", "known_error": "On magnetic metals in our tests, it missed measured formation enthalpies by 0.08 eV per atom and volumes by 2% on average. Its competing phases and elements may have used any of our builds. Put on one zero, their energies agreed within 0.13 meV per atom in nine of ten, but about one magnetic run in fifty ended in another state."}, "notes": ["A learned potential took the relaxation's first steps, and DFT finished it. No distortion of lower symmetry was looked for, except any that an order of spins or orbitals brings, so the crystal may be unstable against one.", "The values with spin–orbit coupling rest on a further run, with no atom moved and the spins started along c. All the others leave it out.", "The hull is built from a list of measured and predicted phases of these elements, in the same method. Most of those were relaxed by a learned potential and then loosely by DFT, which in a few left the potential's cell as it was.", "In our tests the cohesive energies of 22 transition metals missed by 0.4 eV per atom on average, and a compound carries its elements' errors in proportion.", "The states at the Fermi level are averaged over about 0.1 eV.", "Our list of phases has no other structure of this formula, so none was compared.", "r²SCAN can give a metal moments that are too large, or that the real one lacks, and can choose the wrong order."], "caution": "Some of these results are doubtful; see the notes after them.", "structure": {"cell": {"a": 4.009, "c": 12.96}, "sites": [["Ba", "2a", 0, 0, 0], ["Ni", "2c", 0, 0.5, 0.25], ["Ir", "2d", 0, 0.5, 0.75], ["As", "4e", 0, 0, 0.3543]], "relaxed_in": "r²SCAN", "before_relaxation": {"source": "a calculated one from the Alexandria database", "space_group": "I-4m2", "cell": {"a": 4.123, "c": 12.578}, "sites": [["Ba", "2a", 0, 0, 0], ["Ni", "2c", 0, 0.5, 0.25], ["Ir", "2d", 0, 0.5, 0.75], ["As", "4e", 0, 0, 0.3534]]}}, "values": {"formation_energy_eV_per_atom": -0.707, "energy_above_hull_meV_per_atom": 43, "cohesive_energy_eV_per_atom": 4.62, "band_gap_eV": 0.0, "states_at_fermi_level_per_eV_per_atom": 0.63, "unenhanced_sommerfeld_coefficient_mJ_per_K2_per_mol_of_atoms": 1.48, "density_g_per_cm3": 8.58, "volume_Å3_per_atom": 20.83, "magnetic_order": "antiferromagnetic", "kind_of_order_is_decided_in_this_method": false, "net_moment_μB_per_formula_unit": 0.0, "formation_energy_with_spin_orbit_eV_per_atom": -0.704, "band_gap_with_spin_orbit_eV": 0.0, "states_at_fermi_level_with_spin_orbit_per_eV_per_atom": 0.65, "dimensions_of_bonding": 3, "is_polar": false, "nearest_neighbours_Å": {"Ir–As": 2.42, "Ni–As": 2.42, "Ba–As": 3.41}, "neighbours": {"Ba": "8 As at 3.41 Å [BaAs₈ cube]", "Ni": "4 As at 2.42 Å and 4 Ir at 2.84 Å [NiAs₄ tetrahedron]", "Ir": "4 As at 2.42 Å and 4 Ni at 2.84 Å [IrAs₄ tetrahedron]", "As": "2 Ni at 2.42 Å, 2 Ir at 2.42 Å and 4 Ba at 3.41 Å"}, "shortest_distances_of_other_pairs_Å": {"Ba–Ni": 3.81, "Ba–Ir": 3.81}, "lowest_mixture_of_other_formulas": [{"formula": "BaIr2As2", "space_group": "I4/mmm", "share_of_atoms": 0.5, "formation_energy_eV_per_atom": -0.754, "structure_is_by_analogy": true}, {"formula": "BaNi2As2", "space_group": "I4/mmm", "share_of_atoms": 0.5, "formation_energy_eV_per_atom": -0.748, "structure_is_from": "the Materials Project"}], "energy_above_that_mixture_meV_per_atom": 43}, "notes_on_the_results": {"notes": ["Through its 8 As, Ba shares faces with 4 Ba, edges with 4 Ba, 4 Ni and 4 Ir, and corners with 8 Ni and 8 Ir. Through its 4 As, Ni shares edges with 4 Ba and 4 Ir, and corners with 8 Ba and 4 Ni (Ni–As–Ni 112°). Through its 4 As, Ir shares edges with 4 Ba and 4 Ni, and corners with 8 Ba and 4 Ir (Ir–As–Ir 112°).", "The formation energy is relative to bcc Ba, ferromagnetic fcc Ni, fcc Ir and black As (not its usual form).", "The magnetic order is undecided, since the lowest states are too close to rank with confidence."]}, "run_times": {"relaxation_and_ground_state": ["The learned potential PET-OMat, first guess at the structure, which DFT may not use (5 atoms): 7 s on 4 vCPUs (Intel Xeon).", "r²SCAN single point, 12 runs: from 9 s (5 atoms, 288 k-points, light settings) to 42 s (20 atoms, 72 k-points, spin-polarised, light settings) on 4 vCPUs (AMD EPYC), summing to 4.3 min.", "r²SCAN single point, 6 runs (spin-polarised): from 14 s (10 atoms, 144 k-points, light settings) to 58 s (20 atoms, 256 k-points) on 16 vCPUs (AMD EPYC), summing to 2.8 min.", "r²SCAN relaxation (5 atoms, 400 k-points, spin-polarised, 5 steps): 34 s on 4 vCPUs (AMD EPYC).", "r²SCAN single point with band energies (10 atoms, 512 k-points, bands at 123 k-points, spin-polarised): 36 s on 16 vCPUs (AMD EPYC).", "r²SCAN single point with density of states (10 atoms, 147 k-points, 1,176-point k-mesh for the density of states, spin-polarised): 26 s on 16 vCPUs (AMD EPYC).", "r²SCAN+SOC single point with density of states (10 atoms, 147 k-points, 1,176-point k-mesh for the density of states): 49 s on 16 vCPUs (AMD EPYC).", "Together these used 94 vCPU-minutes."]}}